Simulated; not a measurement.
{"material": "amorphous Al₀.₉Nb₀.₁O₁.₆ on monolayer MoS₂", "family": "amorphous insulators on monolayer channels", "design": {"channel": "MoS2", "host": "Al", "guest": "Nb", "share": 0.1, "nitrogen": 0}, "what": "one periodic stack of amorphous Al₀.₉Nb₀.₁O₁.₆ and monolayer MoS₂, with two interfaces", "formula": "Al45Mo12Nb5H8O84S24", "method": "A stack is periodic, with one perfect trigonal prismatic sheet of 12 formula units between the two faces of a film of the insulator. The film was melted and quenched alone by the learned potential PET-MAD, with every mass set to 25 u, and four hydrogens on each face, which extra anions balance (two H₂O in an oxide). Restraints kept it within 21 Å, the anions apart, and each hydrogen on an anion near its face. That potential, with D3's dispersion, laid the sheet on the film and set the stack's height. Then r²SCAN+rVV10 relaxed its atoms for up to about eight steps at Γ, and r²SCAN at one other k-point lined up the sheet and the film's middle by the potentials at their atoms. The insulator's edges are medians over 6 cells of the glass alone, which PET-MAD quenched and r²SCAN relaxed. They are from PBE0 with 1/ε∞ of exact exchange, in one snapshot of PET-MAD's zero-point and 300 K vibrations. The sheet is cut from the 2H crystal, as r²SCAN+rVV10 relaxes that. Its edges are the free sheet's in HSE06, each moved as spin–orbit coupling moves r²SCAN's. The code is our DFT code, but for the crystal, the spin–orbit shifts and the glass's ε∞, which are VASP's.", "check_against_measurements": {"summary": "This method failed its check, against 20 barriers for holes by photoemission on MoS₂ and WS₂ of one or more layers. A change of insulator was 1.31 eV off (root mean square), where 0.5 was allowed and predicting no change gives 1.28. The values were 1.0 eV off, and the worst, one each of TiO₂ and ZnO, 2.5 eV. Three changes of channel on silica were 0.95 eV off, against 0.57. Six conduction edges by internal photoemission were from 0.4 eV too low to 1.4 eV too high. These figures are from before hydrogen was tethered to the anions in the melt. The channel's gap, which the barrier for electrons subtracts, is unchecked, as are the density, the permittivity and the bonds.", "properties": {}}, "caveats": ["The barriers rest on the dipoles of the film's faces, which the potential and the assumed amount of hydrogen set, and the standard errors leave that out. The potential feels no long-range field, and nothing keeps a film unpolarised. So a stack's barriers are for the film's middle, between faces whose own can differ by 2 eV. An insulator that is grown on a sheet may meet it quite differently, and its screening of the sheet's gap isn't included.", "A stack has a gap if r²SCAN gives it over 0.3 eV at its one k-point. The others are averaged in, and the mean is unsound if they are the majority.", "By our own rule, a cell is partly crystallised if its cations' strongest Bragg peak is over half a perfect crystal's. Glassy ones have 0.15 to 0.4 of it, and some lie between.", "The hybrid's gaps of these glasses can miss those of real films by about 2 eV either way. Silica's is 9.9 eV against a measured 8.9 (Afanas'ev and Stesmans, 2000).", "The quick quench leaves defects in some films, such as molecules of water, or silicon with under four anions."], "against_photoemission": "This very pair wasn't compared. In the check's Al₂O₃ on monolayer MoS₂, the insulator's conduction edge over the channel's valence edge is 0.31 eV above one group's measured value, and the barrier for holes is 0.61 eV below one group's measured value. In the check's Al₂O₃ on multilayer MoS₂, the barrier for holes is within 0.1 eV of the median of 2 series of measurements (whose values span 0.0 eV). This design may miss by another amount.", "this_stack": {"electron_barrier_ev": 1.448, "hole_barrier_ev": 3.387, "r2scan_gap_at_one_k_point_ev": 1.685}, "mean_of_all_stacks": {"electron_barrier_ev": 1.982, "hole_barrier_ev": 2.853, "percent_with_a_gap": 100.0}, "partly_crystallised": false, "strongest_bragg_peak_of_the_cations": 0.192, "closest_pair_across_without_hydrogen": {"atoms": "S–O", "angstrom": 2.83}, "hydrogens_on_no_anion": 0, "oxygens_with_two_or_more_hydrogens": 0, "quench_ps": 14.1, "structure_from_learned_potential": {"lattice_angstrom": [[11.0, 0.0, 0.0], [-5.5, 9.526, 0.0], [0.0, 0.0, 26.323]], "sites_fractional": [["Mo", 0.1654, 0.6493, 0.0585], ["S", 0.8343, 0.3162, 0.0005], ["S", 0.8332, 0.3166, 0.1182], ["Mo", 0.3317, 0.9825, 0.0589], ["S", 0.9986, 0.6499, 0.9997], ["S", 0.9998, 0.6511, 0.1179], ["Mo", 0.1654, 0.1495, 0.0589], ["S", 0.8327, 0.8166, 0.9995], ["S", 0.8327, 0.8173, 0.1177], ["Mo", 0.3332, 0.4828, 0.0593], ["S", 0.0001, 0.151, 0.9996], ["S", 0.9994, 0.1495, 0.118], ["Mo", 0.4999, 0.8161, 0.0592], ["S", 0.1664, 0.4824, 0.0], ["S", 0.1667, 0.4844, 0.1183], ["Mo", 0.4991, 0.3161, 0.0588], ["S", 0.1651, 0.983, 0.9998], ["S", 0.1654, 0.9831, 0.118], ["Mo", 0.6668, 0.6503, 0.0588], ["S", 0.3324, 0.3159, 0.9999], ["S", 0.3328, 0.3159, 0.1181], ["Mo", 0.8338, 0.9836, 0.0583], ["S", 0.4996, 0.6491, 0.0003], ["S", 0.5008, 0.6503, 0.1182], ["Mo", 0.6666, 0.1494, 0.0592], ["S", 0.3337, 0.8168, 0.9999], ["S", 0.3308, 0.815, 0.1174], ["Mo", 0.8332, 0.4832, 0.0591], ["S", 0.4995, 0.1492, 0.9999], ["S", 0.4988, 0.1499, 0.1177], ["Mo", 0.9988, 0.8168, 0.0587], ["S", 0.6664, 0.4829, 1.0], ["S", 0.6658, 0.4834, 0.1178], ["Mo", 0.0003, 0.3162, 0.0593], ["S", 0.666, 0.9832, 1.0], ["S", 0.6683, 0.9832, 0.1175], ["O", 0.5176, 0.7945, 0.8942], ["O", 0.4552, 0.968, 0.8406], ["O", 0.6592, 0.9869, 0.7147], ["O", 0.0574, 0.5486, 0.4504], ["O", 0.6746, 0.7735, 0.4638], ["Al", 0.1737, 0.394, 0.5858], ["O", 0.3793, 0.7441, 0.4597], ["O", 0.4004, 0.8702, 0.3042], ["O", 0.1789, 0.7647, 0.786], ["O", 0.0975, 0.3027, 0.4466], ["Al", 0.2762, 0.3738, 0.4649], ["Al", 0.5976, 0.2568, 0.5888], ["Al", 0.503, 0.7044, 0.438], ["Al", 0.0747, 0.9534, 0.7374], ["Al", 0.5959, 0.9425, 0.8587], ["Nb", 0.2687, 0.9191, 0.8437], ["O", 0.2587, 0.056, 0.8803], ["Al", 0.239, 0.5359, 0.2629], ["O", 0.8349, 0.8529, 0.3191], ["Al", 0.4704, 0.9737, 0.6005], ["O", 0.7892, 0.5179, 0.4286], ["O", 0.9915, 0.0609, 0.8575], ["Al", 0.6882, 0.4014, 0.4803], ["O", 0.5293, 0.3884, 0.6018], ["O", 0.7564, 0.6649, 0.5936], ["O", 0.0416, 0.4285, 0.3606], ["Al", 0.7662, 0.1926, 0.3638], ["Al", 0.2149, 0.7084, 0.4398], ["Al", 0.539, 0.8616, 0.3341], ["O", 0.4954, 0.9588, 0.2006], ["Al", 0.9227, 0.4739, 0.5697], ["Al", 0.7494, 0.1173, 0.6634], ["Al", 0.9452, 0.6472, 0.4651], ["O", 0.2941, 0.8464, 0.6238], ["O", 0.5654, 0.302, 0.4243], ["O", 0.169, 0.5157, 0.8204], ["O", 0.5181, 0.6434, 0.5485], ["O", 0.9034, 0.0109, 0.4076], ["O", 0.5602, 0.4809, 0.346], ["Al", 0.1748, 0.5206, 0.6996], ["Al", 0.2478, 0.2875, 0.6948], ["O", 0.6281, 0.2511, 0.5205], ["Al", 0.4703, 0.8282, 0.2431], ["Al", 0.8795, 0.8655, 0.4482], ["O", 0.8871, 0.4703, 0.807], ["O", 0.694, 0.3139, 0.8933], ["O", 0.5783, 0.6608, 0.76], ["O", 0.8196, 0.2653, 0.4232], ["O", 0.8985, 0.1761, 0.3263], ["Al", 0.7981, 0.8344, 0.6148], ["Al", 0.7005, 0.5113, 0.6269], ["O", 0.1679, 0.9923, 0.7941], ["O", 0.6915, 0.2846, 0.3341], ["Al", 0.8695, 0.3316, 0.7605], ["O", 0.373, 0.6539, 0.2261], ["O", 0.6144, 0.4273, 0.8016], ["O", 0.516, 0.9465, 0.5351], ["Al", 0.07, 0.5792, 0.7938], ["O", 0.7675, 0.4019, 0.6089], ["O", 0.5108, 0.7149, 0.3699], ["Al", 0.0848, 0.1381, 0.4228], ["O", 0.06, 0.0108, 0.4709], ["O", 0.0228, 0.3927, 0.5708], ["O", 0.2386, 0.2791, 0.8154], ["O", 0.195, 0.7296, 0.3741], ["Al", 0.1488, 0.3608, 0.7968], ["Al", 0.059, 0.5907, 0.3344], ["O", 0.1351, 0.8632, 0.6962], ["O", 0.7109, 0.9468, 0.8078], ["Al", 0.0858, 0.3158, 0.3238], ["O", 0.3373, 0.0516, 0.3672], ["Al", 0.431, 0.5295, 0.3595], ["O", 0.2912, 0.3911, 0.5351], ["O", 0.5071, 0.8286, 0.6162], ["O", 0.1759, 0.2675, 0.6298], ["O", 0.8822, 0.5827, 0.3353], ["Al", 0.4846, 0.081, 0.5142], ["Al", 0.0339, 0.0961, 0.645], ["O", 0.1308, 0.7854, 0.474], ["O", 0.6709, 0.0044, 0.3666], ["O", 0.4213, 0.3513, 0.7098], ["O", 0.12, 0.588, 0.2757], ["O", 0.123, 0.11, 0.7038], ["O", 0.4281, 0.1007, 0.5767], ["O", 0.1015, 0.8468, 0.3105], ["O", 0.0166, 0.6449, 0.6034], ["O", 0.9828, 0.9199, 0.6292], ["O", 0.7472, 0.8762, 0.5581], ["O", 0.4011, 0.5141, 0.4288], ["O", 0.2033, 0.3957, 0.7287], ["O", 0.3508, 0.0517, 0.4733], ["Al", 0.2645, 0.8904, 0.3356], ["Al", 0.9964, 0.382, 0.4266], ["Al", 0.707, 0.6916, 0.5225], ["O", 0.1572, 0.9322, 0.5597], ["O", 0.7074, 0.8, 0.6727], ["Nb", 0.5749, 0.4905, 0.7435], ["O", 0.7076, 0.532, 0.6942], ["Al", 0.7145, 0.3627, 0.8311], ["Al", 0.169, 0.9506, 0.4927], ["O", 0.7504, 0.1, 0.8819], ["Al", 0.1613, 0.1135, 0.8412], ["Al", 0.6028, 0.1009, 0.7445], ["O", 0.2842, 0.4659, 0.32], ["O", 0.2444, 0.5364, 0.634], ["Al", 0.39, 0.1627, 0.4179], ["Al", 0.2716, 0.8461, 0.7283], ["O", 0.8945, 0.8879, 0.7498], ["O", 0.9348, 0.7782, 0.4059], ["Al", 0.5693, 0.8235, 0.5532], ["O", 0.8767, 0.7496, 0.4986], ["Nb", 0.1058, 0.8304, 0.6169], ["O", 0.1136, 0.3426, 0.2545], ["O", 0.9551, 0.2449, 0.7913], ["O", 0.8604, 0.5029, 0.5136], ["Al", 0.8304, 0.0007, 0.3479], ["Al", 0.9433, 0.774, 0.3403], ["Al", 0.8703, 0.0976, 0.8342], ["O", 0.6883, 0.2161, 0.7952], ["O", 0.2801, 0.2319, 0.4352], ["O", 0.2954, 0.7055, 0.7053], ["O", 0.1266, 0.1874, 0.3532], ["Al", 0.4758, 0.4651, 0.5519], ["O", 0.6048, 0.4955, 0.5066], ["O", 0.4238, 0.0048, 0.7352], ["O", 0.7615, 0.2433, 0.7074], ["Nb", 0.6953, 0.4356, 0.3663], ["O", 0.0228, 0.49, 0.7305], ["O", 0.1846, 0.7652, 0.8887], ["O", 0.6205, 0.856, 0.2781], ["O", 0.8771, 0.0876, 0.6418], ["Al", 0.3444, 0.7201, 0.6406], ["Nb", 0.7125, 0.8493, 0.7396], ["O", 0.6256, 0.1207, 0.6236], ["H", 0.204, 0.1778, 0.3408], ["H", 0.0321, 0.3146, 0.2337], ["H", 0.5596, 0.0521, 0.2121], ["H", 0.7564, 0.8199, 0.2939], ["H", 0.5662, 0.7551, 0.9118], ["H", 0.741, 0.18, 0.8937], ["H", 0.6884, 0.3653, 0.9218], ["H", 0.2129, 0.6942, 0.8887]]}, "structure_after_r2scan": {"lattice_angstrom": [[11.0, 0.0, 0.0], [-5.5, 9.526, 0.0], [0.0, 0.0, 26.323]], "sites_fractional": [["Mo", 0.1681, 0.6223, 0.0571], ["S", 0.8362, 0.2891, 0.9985], ["S", 0.8352, 0.289, 0.117], ["Mo", 0.3348, 0.9556, 0.0572], ["S", 0.0011, 0.6221, 0.998], ["S", 0.002, 0.6225, 0.1169], ["Mo", 0.1685, 0.1225, 0.0571], ["S", 0.8357, 0.7898, 0.9978], ["S", 0.8351, 0.7896, 0.1167], ["Mo", 0.3354, 0.4561, 0.0572], ["S", 0.0021, 0.123, 0.9978], ["S", 0.0022, 0.1223, 0.1167], ["Mo", 0.5016, 0.7893, 0.0576], ["S", 0.1684, 0.4556, 0.9979], ["S", 0.1691, 0.4564, 0.1168], ["Mo", 0.5013, 0.2893, 0.0565], ["S", 0.1676, 0.9551, 0.9981], ["S", 0.1687, 0.9559, 0.1167], ["Mo", 0.6688, 0.6236, 0.0572], ["S", 0.3343, 0.2893, 0.9975], ["S", 0.3355, 0.2892, 0.1163], ["Mo", 0.8356, 0.9562, 0.0571], ["S", 0.502, 0.6232, 0.9981], ["S", 0.5021, 0.6226, 0.1168], ["Mo", 0.6683, 0.1224, 0.0574], ["S", 0.3353, 0.789, 0.9981], ["S", 0.3336, 0.7884, 0.1163], ["Mo", 0.8356, 0.4559, 0.0575], ["S", 0.5015, 0.1216, 0.9975], ["S", 0.5012, 0.1241, 0.1157], ["Mo", 0.0017, 0.789, 0.0574], ["S", 0.6694, 0.4572, 0.9983], ["S", 0.6677, 0.4557, 0.1163], ["Mo", 0.0024, 0.2891, 0.0575], ["S", 0.6682, 0.9557, 0.9983], ["S", 0.6693, 0.956, 0.1166], ["O", 0.5052, 0.791, 0.89], ["O", 0.4536, 0.9764, 0.8418], ["O", 0.6612, 0.997, 0.7147], ["O", 0.0555, 0.5549, 0.45], ["O", 0.673, 0.7789, 0.4637], ["Al", 0.1748, 0.4029, 0.5862], ["O", 0.3775, 0.7494, 0.4597], ["O", 0.3991, 0.8758, 0.3043], ["O", 0.181, 0.7743, 0.7866], ["O", 0.0961, 0.3085, 0.4471], ["Al", 0.2755, 0.3802, 0.4648], ["Al", 0.5967, 0.2647, 0.5894], ["Al", 0.5017, 0.7104, 0.4378], ["Al", 0.0753, 0.9621, 0.738], ["Al", 0.5927, 0.9461, 0.859], ["Nb", 0.2677, 0.9267, 0.8453], ["O", 0.2581, 0.065, 0.8808], ["Al", 0.238, 0.5394, 0.2631], ["O", 0.8341, 0.8576, 0.3205], ["Al", 0.4707, 0.9821, 0.6013], ["O", 0.7874, 0.526, 0.4292], ["O", 0.9896, 0.0679, 0.8569], ["Al", 0.6876, 0.409, 0.4806], ["O", 0.5299, 0.3961, 0.6024], ["O", 0.7564, 0.6718, 0.5939], ["O", 0.0404, 0.4322, 0.361], ["Al", 0.7643, 0.1985, 0.3638], ["Al", 0.2132, 0.7145, 0.4398], ["Al", 0.538, 0.8686, 0.3341], ["O", 0.4882, 0.9577, 0.1998], ["Al", 0.9227, 0.4823, 0.5701], ["Al", 0.7513, 0.1282, 0.6636], ["Al", 0.9443, 0.6541, 0.4652], ["O", 0.2947, 0.8547, 0.6248], ["O", 0.5653, 0.3083, 0.4246], ["O", 0.1717, 0.5229, 0.8192], ["O", 0.5182, 0.6512, 0.5494], ["O", 0.9016, 0.0167, 0.4082], ["O", 0.561, 0.4886, 0.3465], ["Al", 0.1748, 0.5293, 0.7006], ["Al", 0.2482, 0.2957, 0.695], ["O", 0.6276, 0.2589, 0.5212], ["Al", 0.4697, 0.8323, 0.2432], ["Al", 0.8787, 0.8717, 0.4485], ["O", 0.8898, 0.4795, 0.8086], ["O", 0.6949, 0.3183, 0.8941], ["O", 0.5788, 0.6691, 0.7596], ["O", 0.8176, 0.2729, 0.4233], ["O", 0.8964, 0.1807, 0.327], ["Al", 0.7987, 0.8412, 0.6147], ["Al", 0.7016, 0.5193, 0.6277], ["O", 0.1661, 0.9983, 0.7951], ["O", 0.6903, 0.2912, 0.3342], ["Al", 0.8706, 0.3423, 0.7613], ["O", 0.3758, 0.6569, 0.2279], ["O", 0.6178, 0.4374, 0.8022], ["O", 0.5166, 0.9546, 0.5358], ["Al", 0.0728, 0.5891, 0.7956], ["O", 0.7676, 0.4092, 0.6094], ["O", 0.5093, 0.7208, 0.3697], ["Al", 0.0834, 0.1436, 0.4232], ["O", 0.0591, 0.0173, 0.4715], ["O", 0.0253, 0.4041, 0.5708], ["O", 0.2381, 0.285, 0.815], ["O", 0.1924, 0.7351, 0.3741], ["Al", 0.1482, 0.3665, 0.7968], ["Al", 0.0588, 0.594, 0.3349], ["O", 0.136, 0.8719, 0.697], ["O", 0.709, 0.9545, 0.8077], ["Al", 0.0843, 0.3196, 0.3239], ["O", 0.3367, 0.0554, 0.3686], ["Al", 0.4301, 0.5357, 0.3594], ["O", 0.2912, 0.3984, 0.5351], ["O", 0.5081, 0.8377, 0.6169], ["O", 0.177, 0.2759, 0.6299], ["O", 0.884, 0.5891, 0.3362], ["Al", 0.4846, 0.0885, 0.5147], ["Al", 0.0346, 0.1044, 0.6453], ["O", 0.1305, 0.7917, 0.4746], ["O", 0.6687, 0.0102, 0.3678], ["O", 0.4216, 0.3601, 0.7106], ["O", 0.1208, 0.594, 0.2763], ["O", 0.1239, 0.1181, 0.7039], ["O", 0.4275, 0.1079, 0.5772], ["O", 0.1022, 0.8575, 0.3101], ["O", 0.0159, 0.6535, 0.6041], ["O", 0.983, 0.9276, 0.6299], ["O", 0.7476, 0.8829, 0.5581], ["O", 0.4005, 0.5204, 0.4288], ["O", 0.1999, 0.4011, 0.7285], ["O", 0.3503, 0.06, 0.4743], ["Al", 0.2634, 0.8963, 0.3353], ["Al", 0.9948, 0.3877, 0.4269], ["Al", 0.706, 0.6982, 0.5225], ["O", 0.157, 0.9387, 0.5601], ["O", 0.7098, 0.811, 0.6726], ["Nb", 0.5756, 0.4984, 0.7443], ["O", 0.7083, 0.5411, 0.6949], ["Al", 0.7169, 0.3719, 0.8326], ["Al", 0.1685, 0.957, 0.4929], ["O", 0.7459, 0.1031, 0.8824], ["Al", 0.1602, 0.1208, 0.8418], ["Al", 0.6055, 0.1112, 0.7449], ["O", 0.2816, 0.4693, 0.3209], ["O", 0.2453, 0.5446, 0.6348], ["Al", 0.3897, 0.1693, 0.4183], ["Al", 0.2734, 0.8556, 0.7292], ["O", 0.8948, 0.8971, 0.7497], ["O", 0.9368, 0.7859, 0.4064], ["Al", 0.57, 0.832, 0.5538], ["O", 0.8757, 0.7563, 0.4987], ["Nb", 0.1069, 0.8388, 0.6176], ["O", 0.1111, 0.3468, 0.2551], ["O", 0.9541, 0.2528, 0.7918], ["O", 0.8599, 0.511, 0.5141], ["Al", 0.8276, 0.0052, 0.3483], ["Al", 0.9452, 0.7812, 0.3408], ["Al", 0.8679, 0.1052, 0.8348], ["O", 0.6899, 0.227, 0.7954], ["O", 0.2792, 0.2381, 0.4353], ["O", 0.2959, 0.7141, 0.7059], ["O", 0.1242, 0.1907, 0.3536], ["Al", 0.4756, 0.4727, 0.5526], ["O", 0.6035, 0.5024, 0.5071], ["O", 0.4265, 0.0144, 0.7349], ["O", 0.7641, 0.2534, 0.7079], ["Nb", 0.6955, 0.4426, 0.3667], ["O", 0.0232, 0.5007, 0.7312], ["O", 0.18, 0.7712, 0.8894], ["O", 0.6218, 0.8661, 0.2786], ["O", 0.8796, 0.0998, 0.6419], ["Al", 0.3454, 0.7282, 0.6414], ["Nb", 0.7131, 0.8584, 0.7396], ["O", 0.6249, 0.1298, 0.6247], ["H", 0.2021, 0.182, 0.341], ["H", 0.0307, 0.3149, 0.2333], ["H", 0.5375, 0.053, 0.2116], ["H", 0.7604, 0.8257, 0.2938], ["H", 0.5401, 0.7398, 0.9084], ["H", 0.7374, 0.1825, 0.8957], ["H", 0.6885, 0.3666, 0.9236], ["H", 0.2243, 0.7158, 0.8971]]}, "definitions": "The barrier for holes is the channel's valence edge less the insulator's, and that for electrons is the insulator's conduction edge less the channel's. By our own rule, the glass's valence edge passes over one filled level for every 20 anions, which in oxides usually puts it 0.2 to 0.7 eV under the highest, and with nitrogen can put it further. Its conduction edge passes over up to as many empty levels that are spread over fewer than ten atoms.", "run_times": ["r²SCAN and HSE06 on the channel in our DFT code, 2 runs (3 to 12 atoms): 8 to 30 s each on 16 vCPUs (AMD EPYC, Intel Xeon).", "melt, quench and vibrations of the glass with PET-MAD, 6 runs (120 atoms): 2,654 to 5,078 s each on 4 vCPUs (AMD EPYC).", "r²SCAN relaxation of the glass in our DFT code, 6 runs (120 atoms): 116 to 517 s each on 16 vCPUs (AMD EPYC, Intel Xeon).", "levels of the glass in our DFT code, once with HSE06 and twice with dielectric-dependent PBE0, 6 runs (120 atoms): 138 to 268 s each on 16 vCPUs (AMD EPYC).", "melt and quench of the film with PET-MAD, 16 runs (142 atoms): 1,192 to 1,710 s each on 4 vCPUs (Intel Xeon).", "relaxation of the sheet on the film with PET-MAD and D3, 16 runs (178 atoms): 500 to 867 s each on 4 vCPUs (AMD EPYC).", "r²SCAN+rVV10 relaxation of the stack in our DFT code, 16 runs (178 atoms): 46 to 135 s each on 16 vCPUs (AMD EPYC, Intel Xeon)."]}